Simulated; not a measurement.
{"formula": "Ta2CSeS", "space_group": "P3m1", "property": "electric field gradients and quadrupole couplings", "method": {"name": "r²SCAN+rVV10", "program": "dft", "known_error": "In our tests on 74 crystals, 83 quadrupole couplings of various elements lay typically 10% from the measured ones, and within 25% four times in five, though small ones can be far off."}, "notes": ["The gradients are for atoms at rest. Vzz is the tensor's principal value of largest size. A coupling is the size of eQVzz/h, for the isotope's tabulated quadrupole moment Q (Stone, IAEA, INDC(NDS)-0833, 2021). A site's number counts its element's sites in the structure's order.", "Spin–orbit coupling is left out, which can move the gradients at and beside Ta. In our tests it moved some heavy elements' by next to nothing, and Bi's in Bi₂Se₃ by over half."], "caution": "Some of these results are doubtful; see the notes after them.", "values": {"sites": {"Ta1": {"Vzz_1e21_V_per_m2": -8.51, "asymmetry": 0.0, "isotope": "181Ta", "quadrupole_coupling_size_MHz": 652, "highest_NQR_line_MHz": 140}, "Ta2": {"Vzz_1e21_V_per_m2": -6.89, "asymmetry": 0.0, "isotope": "181Ta", "quadrupole_coupling_size_MHz": 528, "highest_NQR_line_MHz": 113}, "C": {"Vzz_1e21_V_per_m2": 0.07, "asymmetry": 0.0}, "Se": {"Vzz_1e21_V_per_m2": -5.53, "asymmetry": 0.0}, "S": {"Vzz_1e21_V_per_m2": -2.12, "asymmetry": 0.0, "Vzz_axis": "along c", "isotope": "33S", "quadrupole_coupling_size_MHz": 3.55, "highest_NQR_line_MHz": 1.78}}}, "structure": {"cell": {"a": 3.294, "c": 8.833}, "sites": [["Ta", "1a", 0, 0, 0], ["Ta", "1b", "1/3", "2/3", 0.2635], ["C", "1c", "2/3", "1/3", 0.1338], ["Se", "1a", 0, 0, 0.4661], ["S", "1b", "1/3", "2/3", 0.8188]], "relaxed_in": "r²SCAN+rVV10", "starting_structure": "a calculated one from the Open Quantum Materials Database"}, "ground_state": {"method": "r²SCAN+rVV10", "program": "dft", "energy_above_hull_meV_per_atom": 6, "magnetic_order": "none"}, "notes_on_the_results": {"notes": ["By Löwdin's projections, S's p orbital along the axis of Vzz holds 1.56 electrons, and the two across it 1.45 each on average. These counts move charge from anions to cations, so they compare only between sites with like neighbours, and to about 0.03 electron. In our tests an imbalance of under 0.2 electron followed the gradient poorly.", "At Ta1, Ta2, C and Se, a coarser mesh of k-points may change the gradient by up to a quarter, or by 0.04 × 10²¹ V/m² where it is small."]}, "run_times": {"this_property": ["r²SCAN+rVV10 single point with electric field gradients, 2 runs (5 atoms): 6 s (2,888 k-points) and 14 s (6,250 k-points) on 16 vCPUs (AMD EPYC).", "r²SCAN+rVV10 single point (5 atoms, 1,125 k-points): 24 s on 4 vCPUs (AMD EPYC).", "Together these used 6.9 vCPU-minutes."]}}